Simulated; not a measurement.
{"formula": "K3LiPb2Sn2", "space_group": "Cmcm", "property": "orbital make-up of the electronic states", "method": {"name": "r²SCAN, with Löwdin's projections of the states", "program": "our DFT code", "known_error": "In our tests on 61 crystals, our DFT code and VASP agreed within 0.05 eV on a centre and 1 point on a share nine times in ten, but another choice of orbitals often changes a share by 10 to 60% of itself, and typically moves a centre by 0.1 eV, or by 0.3 for an early metal's d and 0.7 for a metal's p."}, "notes": ["Our DFT code projects the states on free atoms' orbitals, made orthogonal by Löwdin's method, and our own script averages over energy, so counts and shares are approximate.", "A shell's centre is the mean energy of the middle 80% of its filled states, over all its element's atoms, and its marks are the means around their 10% and 90% points. Its count includes its share of the bonds, so a formally empty shell has one too.", "Energies are from the valence-band top, and states are counted down to −17 eV. A shell may have gaps between its marks, so its centre is a mean and needn't be a level. Weight in a distant band can pull a mark far out, and the centre too.", "The shares of the highest filled and the lowest empty state are means over any states that are degenerate with them. Those within 0.3 eV can differ, since a flatter band nearby can outweigh that state.", "The rest of the states lies in shells that aren't named, such as most elements' outer s, or in no orbital, as between the atoms. At the lowest empty state it is so large that the named shells are a poor description. Most metals' empty p shells aren't projected on, so their neighbours' counts and shares take in part of that weight.", "These states are calculated without spin–orbit coupling, which would split Pb 6p and Sn 5p."], "caution": "The crystal's structure or ground state is in some doubt; see the notes after the results.", "structure": {"cell": {"a": 7.049, "b": 15.855, "c": 10.248}, "sites": [["K", "4c", 0, 0.2234, 0.25], ["K", "8f", 0, 0.3919, 0.5433], ["Li", "4a", 0, 0, 0], ["Pb", "8f", 0, 0.1736, 0.6015], ["Sn", "8g", 0.2139, 0.9625, 0.25]], "relaxed_in": "r²SCAN", "starting_structure": "a calculated one, made by putting other elements into a structure from the Materials Project or the Crystallography Open Database and relaxing it with the learned potential PET-OMat"}, "values": {"filled_shells": {"K 3p": {"electrons_per_atom": 6.0, "centre_eV": -15.49, "lower_mark_eV": -15.7, "upper_mark_eV": -15.3}, "Pb 6s": {"electrons_per_atom": 1.7, "centre_eV": -8.21, "lower_mark_eV": -10.3, "upper_mark_eV": -5.2}, "Pb 6p": {"electrons_per_atom": 2.9, "centre_eV": -1.73, "lower_mark_eV": -5.7, "upper_mark_eV": -0.7}, "Sn 5s": {"electrons_per_atom": 1.6, "centre_eV": -6.34, "lower_mark_eV": -9.1, "upper_mark_eV": -3.2}, "Sn 5p": {"electrons_per_atom": 3.0, "centre_eV": -1.57, "lower_mark_eV": -5.4, "upper_mark_eV": -0.5}}, "shares_within_0.3_eV_of_the_valence_band_top_percent": {"Sn 5p": 70, "Pb 6p": 19, "Sn 5s": 5, "the rest": 5}, "shares_within_0.3_eV_of_the_conduction_band_bottom_percent": {"Pb 6p": 37, "Sn 5p": 26, "Pb 6s": 6, "Sn 5s": 2, "the rest": 29}, "shares_of_the_highest_filled_state_percent": {"Sn 5p": 77, "Pb 6p": 14, "Sn 5s": 4, "the rest": 5}, "shares_of_the_lowest_empty_state_percent": {"Pb 6p": 20, "Pb 6s": 16, "Sn 5p": 12, "Sn 5s": 5, "the rest": 47}}, "ground_state": {"method": "r²SCAN", "program": "our DFT code", "energy_above_hull_meV_per_atom": 10, "magnetic_order": "none"}, "notes_on_the_results": {"notes": ["The highest energy at which K 3p holds most of the states is −15.30 eV, and the next band begins 4.90 eV above that.", "The remaining notes are on the crystal's structure and ground state.", "Spin–orbit coupling narrows the gap in r²SCAN little, if at all. In our tests on such compounds of Pb, Bi or Po, that gap was typically 20 to 30% narrower than HSE06's, which may itself be too wide."]}, "run_times": {"this_property": ["Our DFT code, r²SCAN single point with density of states (16 atoms, 75 k-points, 486-point k-mesh for the density of states): 42 s on 16 vCPUs (AMD EPYC)."]}}